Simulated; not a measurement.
{"formula": "Sn2SeS3", "space_group": "Cm", "property": "piezoelectric response", "method": {"name": "r²SCAN+rVV10, from the Berry phases and stresses of strained cells, the Born charges and the vibrations at Γ, at 0 K, with the response to a field in r²SCAN", "program": "dft", "known_error": "In our tests of r²SCAN on three crystals like wurtzite, d₃₃ was 2 to 20% from the measured one, and a soft crystal's coefficients, or those whose electrons' and atoms' parts largely cancel, can be much further off."}, "notes": ["The coefficients are the independent ones of one domain, in Voigt's notation, with x along a and y in the plane of a and b. e is for a held strain, and d for a free crystal. Both change sign in the inverted crystal.", "The values leave out spin–orbit coupling.", "The remaining notes are on the crystal's structure and ground state.", "The gap in r²SCAN+rVV10 is typically 20 to 30% too narrow, by our tests."], "caution": "Some of these results are doubtful; see the notes after them.", "structure": {"cell": {"a": 13.688, "b": 3.704, "c": 6.407, "beta": 117.83}, "sites": [["Sn", "2a", 0, 0, 0], ["Sn", "2a", 0.5004, 0, 0.4974], ["Se", "2a", 0.1332, 0, 0.7982], ["S", "2a", 0.3799, 0, 0.711], ["S", "2a", 0.6196, 0, 0.2848], ["S", "2a", 0.8798, 0, 0.2128]], "relaxed_in": "r²SCAN+rVV10", "starting_structure": "a calculated one from the Open Quantum Materials Database"}, "values": {"largest_longitudinal_e_C_per_m2": 0.08, "largest_longitudinal_d_pC_per_N": 2.2, "largest_shear_d_pC_per_N": 4.2, "size_of_hydrostatic_d_pC_per_N": 1.4, "largest_longitudinal_g_mV_m_per_N": 29.5, "largest_thickness_coupling_k2_percent": 0.1, "largest_shear_thickness_coupling_k2_percent": 0.1, "largest_clamped_film_e31f_C_per_m2": 0.09, "largest_harvesting_figure_GPa": 0.06, "e_C_per_m2": {"e11": -0.03, "e12": -0.03, "e13": 0.03, "e15": -0.02, "e24": 0.04, "e26": -0.06, "e31": -0.01, "e32": 0.06, "e33": -0.08, "e35": 0.01}, "d_pC_per_N": {"d11": -1.7, "d12": -0.2, "d13": 0.7, "d15": -0.7, "d24": -0.5, "d26": -4.2, "d31": 0.6, "d32": 0.7, "d33": -1.9, "d35": -1.6}, "elastic_constants_GPa": {"C11": 33.3, "C12": 15.8, "C13": 28.5, "C22": 128, "C23": 30.1, "C33": 88.6, "C44": 39.4, "C55": 25.9, "C66": 16.4, "C15": -10.0, "C25": -9.0, "C35": -32.1, "C46": -15.1}}, "ground_state": {"method": "r²SCAN+rVV10", "program": "dft", "energy_above_hull_meV_per_atom": 7, "magnetic_order": "none"}, "notes_on_the_results": {"notes": ["The longitudinal e is largest in size along (x, y, z) = (−0.22, 0.00, 0.98), at −0.08 C/m². Of that, −0.01 comes from the electrons with the atoms held, and −0.07 from the atoms' shifts, to which the vibration at 201 cm⁻¹ (79% S and 21% Sn, by kinetic energy) gives −0.39.", "A plate's most nearly longitudinal thickness vibration has a coupling k² of up to 0.1%, with the plate's normal along (x, y, z) = (0.90, 0.00, 0.43). Along it, the static permittivity with the cell held is 6.2, and the stiffness against stretching is 27 GPa. A shear thickness vibration's k² is up to 0.1%, with the normal along (x, y, z) = (−0.99, 0.00, 0.14). Its motion is along (x, y, z) = (0.71, 0.00, 0.71), with an e of 0.04 C/m² in size and a stiffness at zero field of 18.0 GPa. The static permittivity along that normal is 10.1.", "In a film that its substrate holds in the plane, the transverse coefficient e₃₁,f, which is the charge on its faces for a stretch in the plane, is up to 0.09 C/m² in size, with the film's normal along (x, y, z) = (−0.40, 0.85, 0.35). With that normal, e₃₁,f is −0.09 C/m² for a stretch along (x, y, z) = (−0.42, −0.51, 0.75), against −0.01 for one across that. Of the −0.09, −0.01 comes from the electrons with the atoms held, and −0.08 from the atoms' shifts, to which the vibration at 201 cm⁻¹ (73% S and 27% Sn, by kinetic energy) gives −0.12. The harvesting figure e₃₁,f²/ε is up to 0.06 GPa, with the normal along (x, y, z) = (−0.54, 0.81, 0.25), where the film's relative permittivity is 16.4.", "In size, the largest longitudinal d is 2.2 pC/N, along (x, y, z) = (0.74, 0.67, 0.00). The largest voltage coefficient g of a plate with electrodes on its faces, which is d over the free crystal's permittivity, both along its normal, is 29.5 mV m/N, along (x, y, z) = (0.90, 0.00, 0.43). The largest shear coefficient of any cut is 4.2 pC/N in size, with the field along b, and the shear in a plane that contains the field. The hydrostatic coefficient, which is the polarisation that an equal pressure on all sides gives, is 1.4 pC/N in size.", "No total e here reaches 0.1 C/m², and two programs' values can differ by 0.02 C/m², so e and the figures that follow from it are rough.", "The remaining notes are on the crystal's structure and ground state.", "The crystal's relaxation moved far from the starting structure."]}, "run_times": {"this_property": ["r²SCAN+rVV10 finite-difference Γ-point phonons with their ground state (6 atoms, 120 k-points): 46 s on 16 vCPUs (AMD EPYC).", "r²SCAN DFPT permittivity and Born charges with their ground state (6 atoms, 120 k-points, 847-point k-mesh for the density and further k-points of its own for the field's response): 47 s on 16 vCPUs (AMD EPYC).", "r²SCAN+rVV10 single point with Berry-phase polarisation, 5 runs (6 atoms, 405 k-points): 20 to 24 s each on 4 vCPUs (AMD EPYC), summing to 1.8 min.", "r²SCAN+rVV10 single point with Berry-phase polarisation, 4 runs (6 atoms, 405 k-points): 10 to 14 s each on 16 vCPUs (AMD EPYC), summing to 49 s.", "Together these used 45 vCPU-minutes."]}}